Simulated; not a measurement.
{"formula": "C6H16F6N2OTi", "space_group": "P-1", "property": "band gap", "method": {"name": "HSE06, without phonons or spin–orbit coupling, but for the values that name the coupling", "program": "dft", "known_error": "In our tests on crystals of molecules or rare-gas atoms, HSE06's gap was 2 to 4.6 eV narrower than our G₀W₀'s and 3.8 narrower than one measured band gap, though 0.3 above one edge of absorption."}, "notes": ["HSE06's band edges were sought on its k-mesh, at points where the ground state's bands lie at or near their edges, and where its own levels pointed to a narrower gap. So a place that symmetry doesn't fix is usually taken from those bands, and is only rough.", "Coordinates of k are in the reciprocal axes of the conventional cell."], "values": {"band_gap_eV": 6.19, "gap_type": "indirect, but nearly direct", "valence_top_at": "near k = (0.51, 0.16, −0.31)", "conduction_bottom_at": "zone-boundary point k = (0.5, 0.5, 0)", "least_direct_gap_eV": 6.2, "least_direct_gap_at": "zone-boundary point k = (0.5, 0.5, 0)", "band_gap_with_spin_orbit_eV": 6.19}, "structure": {"cell": {"a": 6.658, "b": 6.673, "c": 12.976, "alpha": 81.11, "beta": 87.5, "gamma": 64.57}, "sites": [["N", "2i", 0.2572, 0.2554, 0.1721], ["N", "2i", 0.4596, 0.3573, 0.2961], ["H", "2i", 0.0087, 0.3499, 0.2822], ["H", "2i", 0.0253, 0.4369, 0.8266], ["H", "2i", 0.1586, 0.5482, 0.3669], ["H", "2i", 0.1672, 0.2191, 0.1208], ["H", "2i", 0.2126, 0.6821, 0.2461], ["H", "2i", 0.2127, 0.5072, 0.5751], ["H", "2i", 0.2843, 0.9719, 0.2774], ["H", "2i", 0.3038, 0.5018, 0.0668], ["H", "2i", 0.2754, 0.7797, 0.8024], ["H", "2i", 0.352, 0.9835, 0.6446], ["H", "2i", 0.3744, 0.1403, 0.4038], ["H", "2i", 0.4577, 0.3269, 0.5751], ["H", "2i", 0.4246, 0.4814, 0.8282], ["H", "2i", 0.4533, 0.5942, 0.6549], ["H", "2i", 0.5039, 0.2216, 0.0603], ["H", "2i", 0.4727, 0.0598, 0.7958], ["Ti", "1a", 0, 0, 0], ["Ti", "1b", 0, 0, 0.5], ["C", "2i", 0.0925, 0.4318, 0.2299], ["C", "2i", 0.2203, 0.5247, 0.2885], ["C", "2i", 0.392, 0.0509, 0.2473], ["C", "2i", 0.4086, 0.3411, 0.1121], ["C", "2i", 0.439, 0.6393, 0.809], ["C", "2i", 0.4754, 0.1276, 0.3348], ["O", "2i", 0.3447, 0.4187, 0.6197], ["F", "2i", 0.037, 0.2664, 0.4886], ["F", "2i", 0.0417, 0.9525, 0.6442], ["F", "2i", 0.064, 0.7262, 0.9518], ["F", "2i", 0.1414, 0.0837, 0.886], ["F", "2i", 0.2673, 0.8722, 0.0779], ["F", "2i", 0.3074, 0.8343, 0.4848]], "relaxed_in": "r²SCAN+rVV10", "starting_structure": "a measured one from the Crystallography Open Database"}, "ground_state": {"method": "r²SCAN+rVV10", "program": "dft", "energy_above_hull_meV_per_atom": 117, "band_gap_eV": 4.71, "magnetic_order": "none"}, "notes_on_the_results": {"notes": ["Spin–orbit coupling doesn't change the gap in r²SCAN on this structure, and so is taken not to change HSE06's.", "The remaining notes are on the crystal's structure and ground state.", "Its volume ends 7% smaller than in the measured structure from which it began. The calculation leaves out thermal and zero-point expansion."]}, "run_times": {"this_property": ["HSE06 single point with band energies (64 atoms, 12 k-points, bands at 7 k-points): 64 s on 16 vCPUs (Intel Xeon).", "r²SCAN single point, 2 runs (64 atoms): 22 s (24 k-points) and 36 s (96 k-points) on 16 vCPUs (Intel Xeon).", "r²SCAN single point with band energies, 2 runs (64 atoms, 24 k-points): 12 s (bands at 46 k-points) and 99 s (bands at 87 k-points) on 16 vCPUs.", "r²SCAN+SOC single point with band energies (64 atoms, 24 k-points, with a search for the band edges over many further k-points): 46 s on 16 vCPUs (Intel Xeon).", "Together these used 74 vCPU-minutes.", "Of these, the runs added for a study of the band edges with spin–orbit coupling (methods run: r²SCAN, r²SCAN+SOC) used 57 vCPU-minutes.", "A calculation may also rest on runs that weren't added for it."]}}